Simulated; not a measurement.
{"formula": "Ni4AuN", "space_group": "C2/c", "property": "optical response and colour of a metal", "method": {"name": "r²SCAN", "program": "dft", "known_error": "In our tests on 21 metals, its reflectance near 633 nm missed the measured one by 4 percentage points in the median, but by 19 to 28 in copper, TiN and AuAl₂, and in an earlier test by 38 in VN."}, "notes": ["The spectrum is that of independent particles, without local fields or spin–orbit coupling. The free electrons' damping isn't calculated, but taken as 0.1 eV. The transitions between bands are smeared by 0.1 eV, and their lifetimes, which would smooth peaks and dips, are left out.", "A reflectance is a flat surface's at normal incidence, and the colour is that of its mirror reflection in daylight. They and ε are means over polarisations. The film is free-standing and has that mean ε, and the sunlight is AM1.5G. The sphere is far smaller than the wavelength, and a value for a range is a mean over photon energy. The dip is the lowest clear local minimum from 390 to 750 nm, and its place is only rough.", "The lowest plasmon is taken as the first energy at which ε₁ rises through zero with an ε₂ under 2, or under 5 if that zero is sharp."], "structure": {"cell": {"a": 11.583, "b": 4.663, "c": 5.138, "beta": 106.37}, "sites": [["Ni", "8f", 0.0995, 0.0875, 0.9367], ["Ni", "8f", 0.2052, 0.418, 0.6569], ["Au", "4e", 0, 0.3917, 0.25], ["N", "4c", 0.25, 0.25, 0]], "relaxed_in": "r²SCAN", "starting_structure": "a calculated one from the Alexandria database"}, "values": {"unscreened_plasma_energy_of_free_electrons_eV": 2.83, "least_unscreened_plasma_energy_over_polarisations_eV": 2.43, "polarisation_of_plasmon_and_onset": "in the direction in which the crystal conducts best", "lowest_plasmon_eV": null, "interband_onset_eV": null, "reflectance_percent": {"450 nm": 49, "550 nm": 54, "633 nm": 56, "650 nm": 57}, "permittivity_at_633_nm": {"ε1": -3.0, "ε2": 19}, "dip_in_reflectance": {"wavelength_nm": 390, "reflectance_percent": 46}, "interband_ε2": {"0.5 eV": 86, "0.75 eV": 63, "1 eV": 42, "1.25 eV": 30, "1.5 eV": 25, "2 eV": 18, "3 eV": 12, "5 eV": 5.3}, "plasmonic_quality_−ε1/ε2_at_633_nm": 0.16, "colour_CIELAB": {"L*": 78, "a*": 0, "b*": 5, "C*": 5}, "sunlight_absorbed_by_an_opaque_piece_percent": 40, "daylight_through_a_10_nm_film_percent": 26, "width_of_hyperbolic_range_eV": 0.0, "absorption_of_a_small_sphere_in_water_um2_per_um3": {"400 to 700 nm": 17, "700 to 1350 nm": 5.2}, "mean_interband_ε2_from_800_to_2500_nm": 47}, "ground_state": {"method": "r²SCAN", "program": "dft", "energy_above_hull_meV_per_atom": 87, "magnetic_order": "none"}, "notes_on_the_results": {"notes": ["The free electrons' plasma energy is 2.83 eV (3.1 along b, 2.9 at 7° from a and 2.4 nearly perpendicular to the ab plane). The plasmon is given for light polarised in the direction in which the crystal conducts best. That polarisation's ε₁ first rises through zero at 6.63 eV, but with an ε₂ of 3.7 that is too damped to count as a plasmon. With such a loss a zero counts only if its width is under a fifth of its energy, and this one's width is 3.00 eV. That polarisation has no plasmon up to 24 eV.", "For light polarised in the direction in which the crystal conducts best, the ε₂ of the transitions between bands is already over 1 at 0.3 eV, the lowest energy that is looked at, so no onset is given.", "At 633 nm, depending on the polarisation, the reflectance runs from 54 to 58%, a contrast of 5 points by the unrounded values.", "The absorption of a small sphere of it in water has no strong, clear peak between 0.5 and 5 eV, but rises to 93 μm² per μm³ by 5 eV. The sphere's plasmon needs ε₁ near −3.5 and a small ε₂.", "From 6.24 eV to 7.30 eV, ε₁ is negative for one polarisation and positive for another, and that is the widest of several such stretches. But to count as hyperbolic it has to be larger in size than ε₂ in both, and no such range is 0.05 eV wide. Within that stretch it comes nearest at 6.60 eV, where ε is −0.47 + 3.5i at 10° from c and 0.45 + 3.4i at 27° from a."]}, "run_times": {"this_property": ["r²SCAN single point with independent-particle optics (12 atoms, 480 k-points, 183 bands, k·p interpolation between the k-points): 2.0 min on 16 vCPUs (Intel Xeon)."]}}